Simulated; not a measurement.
{"formula": "BaAl2P2", "space_group": "P2_1/m", "property": "band gap under pressure", "method": {"name": "r²SCAN, from cells of slightly less and more volume with the shape and atoms relaxed, at 0 K", "program": "dft", "known_error": "In our tests of r²SCAN on nine mostly stiff crystals without moments, the gap's dE/d ln V was on average 1.0 eV from the measured one and its dE/dP 7 meV per GPa, though a soft crystal's error per GPa can be many times that."}, "caution": "The crystal's structure or ground state is in some doubt; see the notes after the results.", "structure": {"cell": {"a": 9.715, "b": 3.968, "c": 12.589, "beta": 92.52}, "sites": [["Ba", "2e", 0.0545, 0.25, 0.3447], ["Ba", "2e", 0.6502, 0.25, 0.9042], ["Al", "2e", 0.0503, 0.25, 0.9078], ["Al", "2e", 0.262, 0.25, 0.7788], ["Al", "2e", 0.4663, 0.25, 0.3409], ["Al", "2e", 0.6796, 0.25, 0.4652], ["P", "2e", 0.0982, 0.25, 0.0973], ["P", "2e", 0.193, 0.25, 0.59], ["P", "2e", 0.5975, 0.25, 0.1764], ["P", "2e", 0.6803, 0.25, 0.656]], "relaxed_in": "r²SCAN", "starting_structure": "a guess, made by putting other elements into another crystal's structure, and relaxing or resizing it with learned potentials"}, "values": {"gap_slope_with_pressure_meV_per_GPa": -23.1, "gap_slope_with_log_volume_eV": 1.24, "least_direct_gap_slope_with_log_volume_eV": 1.25, "hydrostatic_bulk_modulus_GPa": 53.6}, "ground_state": {"method": "r²SCAN", "program": "dft", "energy_above_hull_meV_per_atom": 55, "band_gap_eV": 0.29, "magnetic_order": "none"}, "notes_on_the_results": {"notes": ["With 1% less and more volume (steps of 0.01 in ln V), and the shape and atoms relaxed, the pressure changes by +0.55 and −0.53 GPa, which is a bulk modulus of 53.6 GPa. Each 1% of volume changes a by 0.34%, b by 0.28% and c by 0.37%, and the angles too.", "The r²SCAN gap changes by −12 meV when squeezed and by +12 meV when stretched, so dE/d ln V is 1.24 eV and dE/dP is −23.1 meV per GPa.", "The least direct gap changes by −13 meV when squeezed and by +12 meV when stretched, so its dE/d ln V is 1.25 eV and its dE/dP is −23.2 meV per GPa.", "The remaining notes are on the crystal's structure and ground state.", "Another structure of this formula, one built by analogy with a form of BaGa₂P₂, in space group P2_1/c, lies 36 meV per atom below the crystal.", "In r²SCAN, a gap as narrow as this crystal's is often half the real one, or less."]}, "run_times": {"this_property": ["r²SCAN relaxation in a fixed cell, 7 runs (20 atoms, 84 k-points): from 11 s (3 steps) to 26 s (6 steps) on 16 vCPUs, summing to 2.4 min.", "r²SCAN single point with band energies, 3 runs (20 atoms, 48 k-points): from 16 s to 20 s (both of those: bands at 96 k-points) on 16 vCPUs (AMD EPYC), summing to 53 s.", "Together these used 53 vCPU-minutes."]}}